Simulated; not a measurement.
{"formula": "Zn6GaAl5", "space_group": "Cmmm", "property": "relaxed structure and formation energy", "method": {"name": "r²SCAN", "program": "dft", "known_error": "On alloys and other crystals with few anions or none in our tests, it missed measured formation enthalpies by 0.05 eV per atom and volumes by 1.5% on average. Its competing phases and elements may have used any of our builds. Put on one zero, their energies agreed within 0.13 meV per atom in nine of ten, but about one magnetic run in fifty ended in another state."}, "notes": ["The hull is built from a list of measured and predicted phases of these elements, in the same method. Most of those were relaxed by a learned potential and then loosely by DFT, which in a few left the potential's cell as it was.", "The states at the Fermi level are averaged over about 0.1 eV.", "A label such as Zn1 counts that element's sites, in the structure's order.", "The formation energy is relative to hcp Zn, α-Ga and fcc Al.", "Our list of phases has no other structure of this formula, so none was compared."], "values": {"formation_energy_eV_per_atom": 0.055, "energy_above_hull_meV_per_atom": 55, "cohesive_energy_eV_per_atom": 2.41, "band_gap_eV": 0.0, "states_at_fermi_level_per_eV_per_atom": 0.29, "unenhanced_sommerfeld_coefficient_mJ_per_K2_per_mol_of_atoms": 0.69, "density_g_per_cm3": 5.37, "volume_Å3_per_atom": 15.38, "magnetic_order": "none", "dimensions_of_bonding": 3, "is_polar": false, "nearest_neighbours_Å": {"Zn–Al": 2.77, "Ga–Al": 2.79}, "neighbours": {"Zn1": "6 Al (4 at 2.77 and 2 at 2.81 Å), 4 Zn at 2.80 Å and 2 Ga at 2.82 Å [cuboctahedron]", "Zn2": "7 Al (1 at 2.77, 4 at 2.79 and 2 at 2.81 Å), 4 Zn (2 at 2.77 and 2 at 2.80 Å) and 1 Ga at 2.81 Å [cuboctahedron]", "Ga": "4 Al at 2.79 Å and 8 Zn (4 at 2.81 and 4 at 2.82 Å) [cuboctahedron]", "Al1": "8 Zn (4 at 2.77 and 4 at 2.79 Å) and 4 Al at 2.79 Å [cuboctahedron]", "Al2": "2 Ga at 2.79 Å, 8 Zn (2 at 2.79 and 6 at 2.81 Å) and 2 Al at 2.80 Å [cuboctahedron]", "Al3": "8 Zn (4 at 2.77 and 4 at 2.79 Å) and 4 Al at 2.79 Å [cuboctahedron]"}, "shortest_distances_of_other_pairs_Å": {"Ga–Ga": 3.96}, "lowest_mixture_of_other_formulas": [{"formula": "Zn", "share_of_atoms": 0.5}, {"formula": "Al", "share_of_atoms": 0.417}, {"formula": "Ga", "share_of_atoms": 0.083}], "energy_above_that_mixture_meV_per_atom": 55}, "structure": {"cell": {"a": 3.955, "b": 11.812, "c": 7.903}, "sites": [["Zn", "4k", 0, 0, 0.2542], ["Zn", "8n", 0, 0.332, 0.2518], ["Ga", "2b", 0.5, 0, 0], ["Al", "2c", 0.5, 0, 0.5], ["Al", "4i", 0, 0.1661, 0], ["Al", "4j", 0, 0.1667, 0.5]], "relaxed_in": "r²SCAN", "before_relaxation": {"source": "a calculated one from the Alexandria database", "space_group": "P-1", "cell": {"a": 4.023, "b": 6.361, "c": 7.984, "alpha": 92.05, "beta": 93.44, "gamma": 108.22}, "sites": [["Zn", "2i", 0.156, 0.329, 0.2518], ["Zn", "2i", 0.1789, 0.3432, 0.7468], ["Zn", "2i", 0.49, 0.9929, 0.2545], ["Ga", "1a", 0, 0, 0], ["Al", "1b", 0, 0, 0.5], ["Al", "2i", 0.3334, 0.666, 0.0019], ["Al", "2i", 0.3342, 0.667, 0.5007]]}}, "notes_on_the_results": {"notes": ["DFT reaches this structure both by itself and after a learned potential has taken the relaxation's first steps. No distortion of lower symmetry was looked for, except any that an order of spins or orbitals brings, so the crystal may be unstable against one.", "The crystal's relaxation began in space group P-1 with 12 atoms in the primitive cell, and ended within 0.03 Å of the higher symmetry of space group Cmmm.", "No lower state came from starting with parallel spins."]}, "run_times": {"relaxation_and_ground_state": ["The learned potential PET-MAD, first guess at the structure, which DFT may not use (12 atoms): 13 s on 4 vCPUs (Intel Xeon).", "r²SCAN single point, 2 runs (12 atoms, 60 k-points, spin-polarised): 15 to 19 s each on 4 vCPUs (AMD EPYC).", "r²SCAN single point, 3 runs (12 atoms, 192 k-points, light settings): from 8 s to 13 s (spin-polarised) on 16 vCPUs (AMD EPYC), summing to 33 s.", "r²SCAN relaxation, 4 runs (12 atoms): from 18 s (96 k-points, 11 steps) to 50 s (528 k-points, 9 steps) on 16 vCPUs (AMD EPYC), summing to 1.9 min.", "r²SCAN single point with band energies (12 atoms, 270 k-points, bands at 679 k-points): 22 s on 16 vCPUs (AMD EPYC).", "Together these used 49 vCPU-minutes."]}}